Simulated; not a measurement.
{"material": "amorphous SiO₂/largely crystalline HfO₂ with an oxide layer of 75% Zr and 25% B", "family": "dipole layers between amorphous silica and largely crystalline hafnia", "design": {"dopant": "B", "codopant": "Zr", "share": 75}, "added_cations_1e14_per_cm2": {"B": 1.81, "Zr": 5.44}, "method": "Learned potentials made this structure. NEP89 quenched the two films, and PET-MAD relaxed them, and then, with every mass set to 25 u, melted the middle of the stack at 5000 K, held it at 3200 K for 4.5 ps, cooled it to 1400 K in 9 ps and then to 100 K, and relaxed it. r²SCAN at 500 eV (PAW, Γ point, dipole correction) then relaxed it for up to 12 steps, towards 0.12 eV/Å. Atoms tagged 0 stayed where the potentials put them, and those tagged 2 moved as one body. The undoped stacks' and crystalline oxides' values were calculated beforehand in the DFT code, with the same PAW files. A threshold shift is the vacuum step of a blank, which is the same stack with a layer of HfO₂, less this stack's.", "check_against_measurements": "This method missed its check: for six elements, differences between mean shifts were 0.32 V off, where 0.25 was allowed and predicting no change gives 0.44. That supports a large change's direction, and not its size. The other quantities are unchecked. No measured shift was compared for B. No measured shift was compared for Zr.", "limits": "There is no silicon channel, gate metal or fixed charge, and the layer was put at the interface by hand. The potentials have no explicit long-range electrostatics. PET-MAD's energies favour large dipoles more than r²SCAN's do, so it probably exaggerates differences between layers. The slab's free faces can set its gap. The melt's height is fixed by an assumed volume for each oxide, which the added thickness mostly repeats.", "note": "This is one small glass. Its step scatters from glass to glass by 0.6 to 1.2 V, depending on the layer, so only the mean of many is a prediction. A state's shares are as the DFT code divides it among the atoms, and another division would give other shares.", "zero_of_the_shifts": "The blank only adds HfO₂ to HfO₂, which should shift nothing, yet its vacuum step lies 0.26 ± 0.05 V from that of the stack with no layer, for an unknown cause. So the zero of these shifts is unsure by about that much, and those from the blank were mostly more negative than the measured ones. This layer's mean shift is negative from the blank and positive from the stack with no layer, so the calculation doesn't show which way it moves a threshold.", "threshold_shift_of_all_cells_V": {"mean": -0.106, "standard_error": 0.074, "cells": 128, "mean_from_the_stack_with_no_layer": 0.158}, "r2SCAN": {"vacuum_step_hafnia_less_silica_eV": -0.923, "slab_gap_eV": 4.133, "highest_filled_state_shares": {"O": 0.95, "Si": 0.01, "Hf": 0.01, "Zr": 0.02, "B": 0.01}, "lowest_empty_state_shares": {"O": 0.38, "Si": 0.0, "Hf": 0.28, "Zr": 0.34, "B": 0.0}, "threshold_shift_V": -0.597, "largest_force_left_eV_per_angstrom": 0.107, "dopants": {"B": {"effective_coordination_number": 2.82, "oxygen_bond_angstrom": 1.357, "share_of_its_oxygens_on_Si": 0.33, "share_of_its_oxygens_on_Hf": 0.33}, "Zr": {"effective_coordination_number": 5.1, "oxygen_bond_angstrom": 2.064, "share_of_its_oxygens_on_Si": 0.33, "share_of_its_oxygens_on_Hf": 0.59}}, "Si_O_Si_bridges": 42, "oxygens_on_one_Si": 11, "O_O_bonds": 0}, "structure_from_the_learned_potentials": {"cell_angstrom": [10.5, 10.5, 29.0], "elements": "O Si O Si O O O Si O O Si Si O O Si Si O Si O Si O O O O O O Si O O Si Si O Si O O O O O O O O O Si O Si Si Si Si O O O O O O O O Si Si O O O O Si Si O O Si O O O O Si O O Hf O Hf O O O O O O O Hf Hf O Hf O O O O O O O O O O O Hf O Hf O O O Hf Hf O Hf O Hf O O O O Hf O O O O O Hf Hf Hf O Hf O Hf O O O O O Hf Hf O Hf Hf Hf O Hf O Hf O O Zr O B O Zr O O O O Zr O Zr O Zr O Zr O O O O O B", "tags": "10011010111001110001011000111001110010000001100101111000100010110011111012112111111111122212211122222221211122212221212122211111222121122221112211111111111111111111111", "positions_angstrom": [[4.804, 0.16, 16.314], [8.084, 5.656, 6.745], [2.458, 1.23, 7.942], [0.498, 1.596, 11.972], [5.657, 7.944, 10.517], [4.621, 7.228, 5.65], [2.388, 3.156, 10.024], [8.967, 0.831, 7.33], [3.818, 7.444, 12.363], [7.361, 9.64, 10.904], [2.936, 3.238, 11.534], [7.81, 8.662, 6.947], [7.625, 8.585, 8.58], [8.369, 7.165, 10.605], [4.912, 6.754, 11.346], [6.462, 9.055, 9.667], [8.011, 5.58, 8.374], [2.859, 3.557, 5.912], [8.404, 7.239, 6.418], [8.485, 8.57, 11.389], [5.014, 1.647, 7.388], [9.836, 9.329, 11.012], [10.003, 5.328, 13.183], [6.356, 9.006, 6.315], [0.539, 3.223, 8.11], [4.599, 8.04, 8.114], [5.438, 1.698, 11.412], [9.132, 4.751, 10.621], [6.773, 6.905, 14.801], [5.016, 5.669, 6.064], [3.93, 6.607, 8.54], [6.346, 1.345, 12.669], [1.233, 7.388, 9.381], [3.911, 0.619, 13.962], [9.648, 1.973, 6.381], [4.716, 5.544, 7.642], [0.729, 0.872, 10.577], [10.43, 6.488, 9.098], [6.643, 5.344, 5.98], [5.637, 10.237, 8.904], [2.336, 6.854, 8.298], [2.965, 3.714, 7.524], [6.07, 1.26, 8.535], [10.444, 3.083, 11.908], [3.204, 0.395, 12.535], [10.417, 3.417, 6.591], [4.815, 8.59, 6.584], [2.281, 7.966, 12.277], [9.85, 0.458, 8.624], [1.668, 7.285, 10.937], [7.161, 9.538, 14.782], [4.517, 3.036, 11.64], [4.121, 6.078, 10.074], [3.967, 4.629, 5.318], [7.546, 1.38, 7.888], [0.984, 8.976, 9.189], [7.842, 8.162, 14.448], [3.644, 0.997, 6.799], [3.87, 9.921, 6.369], [9.304, 4.615, 6.36], [5.811, 5.782, 12.256], [1.226, 3.705, 5.609], [8.966, 6.008, 9.639], [9.334, 4.257, 12.145], [8.76, 9.914, 6.542], [3.258, 1.998, 5.553], [0.056, 10.129, 9.797], [4.291, 0.506, 11.337], [6.093, 2.011, 9.962], [7.918, 3.849, 12.785], [1.376, 7.59, 13.54], [2.073, 2.758, 8.476], [8.97, 0.952, 17.78], [3.292, 9.34, 21.861], [8.587, 2.598, 16.561], [1.465, 1.002, 14.631], [1.54, 8.226, 22.146], [1.613, 7.902, 20.07], [10.286, 8.485, 18.224], [3.682, 10.175, 18.936], [3.621, 2.308, 17.816], [4.999, 5.296, 19.84], [5.062, 2.51, 19.969], [10.228, 0.829, 13.14], [3.096, 1.489, 19.562], [3.239, 6.452, 19.389], [9.878, 2.031, 15.193], [10.29, 0.313, 23.249], [8.539, 4.411, 23.675], [5.038, 4.41, 23.682], [3.336, 4.965, 17.893], [8.542, 1.605, 23.624], [1.542, 9.665, 23.673], [5.12, 7.906, 19.742], [8.411, 8.152, 12.949], [8.696, 5.849, 18.74], [10.289, 9.341, 21.86], [8.539, 9.663, 23.675], [5.04, 6.853, 23.625], [3.291, 5.56, 23.251], [10.287, 1.563, 21.664], [3.292, 0.31, 23.252], [1.537, 6.855, 23.618], [8.665, 0.245, 20.074], [1.536, 1.606, 23.622], [10.233, 1.786, 19.454], [10.244, 6.904, 19.55], [7.15, 1.826, 15.497], [6.79, 0.311, 23.251], [3.292, 4.091, 21.86], [8.538, 2.975, 22.149], [8.437, 8.011, 20.066], [6.786, 4.092, 21.862], [3.292, 1.564, 21.669], [5.04, 9.662, 23.678], [1.328, 4.502, 17.212], [6.785, 6.814, 21.669], [6.512, 10.332, 18.595], [6.788, 9.342, 21.859], [1.544, 2.793, 20.027], [10.29, 6.813, 21.665], [8.539, 8.226, 22.149], [6.788, 5.56, 23.253], [1.788, 9.262, 18.429], [10.458, 3.102, 17.79], [8.443, 9.522, 18.548], [10.136, 5.537, 16.5], [5.041, 9.129, 17.741], [1.543, 4.413, 23.675], [3.291, 6.814, 21.668], [5.043, 1.604, 23.627], [6.828, 2.842, 17.984], [8.541, 6.852, 23.619], [5.065, 3.911, 18.333], [8.13, 6.1, 16.801], [10.291, 4.089, 21.86], [5.04, 8.224, 22.15], [1.542, 2.975, 22.148], [10.291, 5.561, 23.248], [9.052, 7.594, 15.395], [7.035, 1.568, 19.547], [1.246, 0.359, 19.518], [5.039, 2.974, 22.152], [6.788, 1.566, 21.667], [1.22, 5.665, 18.942], [6.475, 4.647, 13.902], [2.386, 3.243, 15.77], [0.181, 1.275, 14.421], [1.87, 5.676, 15.46], [0.198, 6.431, 14.622], [4.735, 5.89, 14.876], [4.999, 3.413, 14.39], [7.78, 4.492, 15.642], [2.311, 9.605, 12.251], [2.985, 1.193, 15.97], [7.164, 7.952, 17.774], [6.676, 6.626, 19.471], [2.544, 4.379, 12.585], [6.014, 0.66, 14.576], [3.221, 7.85, 17.971], [3.263, 4.509, 14.49], [2.215, 1.808, 12.256], [5.004, 8.002, 16.035], [6.321, 5.504, 17.71], [1.882, 10.394, 16.858], [8.576, 2.841, 20.062], [5.38, 7.005, 15.292]]}, "structure_after_r2SCAN": {"cell_angstrom": [10.5, 10.5, 29.0], "elements": "O Si O Si O O O Si O O Si Si O O Si Si O Si O Si O O O O O O Si O O Si Si O Si O O O O O O O O O Si O Si Si Si Si O O O O O O O O Si Si O O O O Si Si O O Si O O O O Si O O Hf O Hf O O O O O O O Hf Hf O Hf O O O O O O O O O O O Hf O Hf O O O Hf Hf O Hf O Hf O O O O Hf O O O O O Hf Hf Hf O Hf O Hf O O O O O Hf Hf O Hf Hf Hf O Hf O Hf O O Zr O B O Zr O O O O Zr O Zr O Zr O Zr O O O O O B", "tags": "10011010111001110001011000111001110010000001100101111000100010110011111012112111111111122212211122222221211122212221212122211111222121122221112211111111111111111111111", "positions_angstrom": [[4.989, 0.388, 16.212], [8.084, 5.656, 6.745], [2.458, 1.23, 7.942], [0.57, 1.663, 11.925], [5.677, 7.963, 10.525], [4.621, 7.228, 5.65], [2.405, 3.208, 9.997], [8.967, 0.831, 7.33], [3.84, 7.47, 12.36], [7.384, 9.671, 10.883], [2.975, 3.33, 11.498], [7.81, 8.662, 6.947], [7.625, 8.585, 8.58], [8.398, 7.2, 10.584], [4.931, 6.769, 11.346], [6.474, 9.067, 9.669], [8.011, 5.58, 8.374], [2.859, 3.557, 5.912], [8.404, 7.239, 6.418], [8.522, 8.612, 11.352], [5.014, 1.647, 7.388], [9.87, 9.393, 11.014], [10.083, 5.424, 13.115], [6.356, 9.006, 6.315], [0.539, 3.223, 8.11], [4.599, 8.04, 8.114], [5.487, 1.814, 11.353], [9.128, 4.763, 10.605], [6.846, 7.068, 14.728], [5.016, 5.669, 6.064], [3.93, 6.607, 8.54], [6.436, 1.491, 12.576], [1.234, 7.391, 9.38], [4.004, 0.709, 13.872], [9.648, 1.973, 6.381], [4.716, 5.544, 7.642], [0.78, 0.919, 10.529], [10.43, 6.488, 9.098], [6.643, 5.344, 5.98], [5.637, 10.237, 8.904], [2.336, 6.854, 8.298], [2.965, 3.714, 7.524], [6.07, 1.26, 8.535], [10.534, 3.157, 11.867], [3.288, 0.479, 12.454], [10.417, 3.417, 6.591], [4.815, 8.59, 6.584], [2.326, 8.048, 12.234], [9.85, 0.458, 8.624], [1.699, 7.317, 10.927], [7.306, 9.721, 14.718], [4.557, 3.136, 11.581], [4.14, 6.092, 10.074], [3.967, 4.629, 5.318], [7.546, 1.38, 7.888], [0.984, 8.976, 9.189], [7.917, 8.309, 14.399], [3.644, 0.997, 6.799], [3.87, 9.921, 6.369], [9.304, 4.615, 6.36], [5.825, 5.802, 12.262], [1.226, 3.705, 5.609], [8.966, 6.018, 9.635], [9.408, 4.314, 12.131], [8.76, 9.914, 6.542], [3.258, 1.998, 5.553], [0.092, 10.16, 9.789], [4.371, 0.603, 11.261], [6.128, 2.095, 9.9], [8.006, 3.908, 12.799], [1.405, 7.765, 13.502], [2.073, 2.758, 8.476], [9.085, 1.149, 17.608], [3.413, 9.575, 21.716], [8.689, 2.814, 16.435], [1.556, 1.252, 14.586], [1.661, 8.461, 22.002], [1.723, 8.131, 19.924], [10.405, 8.685, 18.065], [3.786, 10.371, 18.806], [3.749, 2.475, 17.684], [5.108, 5.518, 19.728], [5.176, 2.737, 19.831], [10.321, 0.918, 13.115], [3.208, 1.693, 19.423], [3.336, 6.65, 19.285], [9.984, 2.343, 15.037], [10.411, 0.548, 23.105], [8.66, 4.646, 23.531], [5.159, 4.645, 23.538], [3.431, 5.144, 17.804], [8.663, 1.84, 23.48], [1.663, 9.9, 23.528], [5.254, 8.147, 19.623], [8.467, 8.204, 12.904], [8.781, 6.066, 18.668], [10.41, 9.576, 21.715], [8.66, 9.898, 23.531], [5.16, 7.088, 23.481], [3.412, 5.795, 23.107], [10.408, 1.798, 21.52], [3.413, 0.545, 23.107], [1.658, 7.09, 23.474], [8.794, 0.478, 19.915], [1.657, 1.841, 23.477], [10.34, 2.01, 19.311], [10.354, 7.133, 19.419], [7.293, 2.066, 15.304], [6.911, 0.546, 23.107], [3.413, 4.326, 21.716], [8.659, 3.21, 22.005], [8.567, 8.258, 19.923], [6.907, 4.327, 21.717], [3.413, 1.799, 21.525], [5.161, 9.896, 23.534], [1.429, 4.699, 17.124], [6.906, 7.049, 21.525], [6.634, 10.532, 18.474], [6.908, 9.577, 21.715], [1.664, 3.007, 19.882], [10.41, 7.048, 21.52], [8.66, 8.461, 22.004], [6.909, 5.795, 23.109], [1.908, 9.444, 18.251], [10.55, 3.308, 17.669], [8.562, 9.742, 18.398], [10.228, 5.733, 16.438], [5.155, 9.329, 17.62], [1.664, 4.648, 23.53], [3.412, 7.049, 21.523], [5.164, 1.839, 23.483], [6.923, 3.033, 17.834], [8.662, 7.087, 23.475], [5.173, 4.131, 18.211], [8.225, 6.314, 16.734], [10.412, 4.324, 21.716], [5.161, 8.459, 22.006], [1.662, 3.21, 22.003], [10.412, 5.796, 23.104], [9.136, 7.764, 15.339], [7.139, 1.781, 19.411], [1.353, 0.605, 19.218], [5.16, 3.208, 22.007], [6.909, 1.801, 21.523], [1.325, 5.877, 18.841], [6.56, 4.692, 13.902], [2.482, 3.427, 15.708], [0.276, 1.505, 14.347], [1.945, 5.845, 15.367], [0.25, 6.571, 14.548], [4.858, 5.98, 14.921], [5.042, 3.486, 14.371], [7.89, 4.694, 15.575], [2.41, 9.682, 12.151], [3.13, 1.362, 15.845], [7.277, 8.152, 17.639], [6.776, 6.843, 19.367], [2.596, 4.478, 12.536], [6.144, 0.828, 14.488], [3.36, 8.015, 17.863], [3.344, 4.674, 14.429], [2.288, 1.874, 12.185], [5.082, 8.202, 15.899], [6.42, 5.714, 17.609], [2.173, 10.355, 16.566], [8.675, 3.061, 19.911], [5.472, 7.152, 15.235]]}, "run_times": ["melt and quench of 2 cells with the learned potential PET-MAD, 64 runs (167 atoms): 2,121 to 6,222 s each on 4 vCPUs (AMD EPYC, Intel Xeon).", "r²SCAN relaxation, 128 runs (167 atoms): 126 to 1,137 s each on 16 vCPUs (AMD EPYC, Intel Xeon).", "HSE06 single point, 4 runs (167 atoms): 639 to 1,405 s each on 16 vCPUs (AMD EPYC, Intel Xeon)."]}